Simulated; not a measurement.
{"material": "amorphous Tb₀.₈Si₀.₂O₁.₆ on GaN", "family": "amorphous insulators on GaN and silicon carbide", "design": {"channel": "GaN", "host": "Tb", "guest": "Si", "share": 0.2, "nitrogen": 0}, "what": "one periodic stack of amorphous Tb₀.₈Si₀.₂O₁.₆ and GaN(0001), with two interfaces", "formula": "Ga120Tb32H18N120O73Si8", "method": "Quenched from the melt with the learned potential PET-MAD, and partly relaxed in r²SCAN (our DFT code) with the channel's inner planes held. The barriers use this stack's line-up, HSE06 edges for the channel, and dielectric-dependent PBE0 edges for the vibrating glass. The channel is two mirrored halves, whose backs are capped with hydrogen and face each other across a gap.", "check_against_measurements": {"summary": "Barriers for holes were compared with 18 photoemission values from three groups, mostly of simple oxides on GaN. A change of insulator within one group's values was 0.63 eV off, against 1.03 eV for predicting no change, but among the metal oxides alone it was hardly better than predicting no change. Barriers for electrons failed the same check (1.6 eV off, no better than no change), and oxynitrides, the interface's own dipole and the other properties are unchecked.", "properties": {"barrier for holes": {"bar": "missed, with an error in a change of 0.63 eV, where 0.5 was allowed and predicting no change gives 1.03", "least_change_taken_as_resolved": "0.65 eV"}}, "failed": {"barrier for electrons": "an error in a change of 1.63 eV, against a bar of 0.50 and 1.60 for predicting no change"}}, "known_limit": "Against 12 measured cases on GaN and SiC, ten of this method's conduction edges were within about 0.8 eV, as often high as low. MgO's was about 3 eV too low, and that of an oxide of Al and Ti 1.5 eV too high. So a change in the barrier for electrons between insulators was no better than predicting none. Where our DFT code holds a lanthanide's 4f shell in the core, it uses pslibrary's PAW files with an added f projector. That projector was set by agreement with VASP, so a repeat in VASP isn't wholly independent.", "caveats": ["The learned potential treated Tb as Y. DFT has Tb with its 4f shell in the core, so the edges leave out any 4f levels.", "By our own rule, a cell is partly crystallised if its cations' strongest Bragg peak is over half a perfect crystal's. Glassy ones have 0.15 to 0.4 of it, and some lie between.", "The hybrid's gaps of these glasses can miss those of real films by about 2 eV either way. Silica's is 9.9 eV against a measured 8.9 (Afanas'ev and Stesmans, 2000), and MgO's barriers on GaN are 2.3 eV for holes and 0.1 for electrons, against a measured 1.2 and 2.8 (Supardan and colleagues, 2019)."], "quench_ps": 14.1, "partly_crystallised": false, "strongest_bragg_peak_of_the_cations": 0.283, "barriers_ev": {"electrons": 1.886, "holes": 1.0}, "r2scan_gap_at_one_k_point_ev": 2.314, "largest_force_left_ev_angstrom": 0.12, "structure_from_learned_potential": {"lattice_angstrom": [[9.567, 5.524, 0.0], [-9.567, 5.524, 0.0], [0.0, 0.0, 46.091]], "sites_fractional": [["Ga", 0.0015, 0.5002, 0.6046], ["Ga", 0.1672, 0.8365, 0.6064], ["Ga", 0.9962, 0.9965, 0.6078], ["Ga", 0.1675, 0.3366, 0.6125], ["Ga", 0.3307, 0.6697, 0.6075], ["Ga", 0.3336, 0.1666, 0.6114], ["Ga", 0.4996, 0.5015, 0.6088], ["Ga", 0.6689, 0.8306, 0.6074], ["Ga", 0.5009, 0.001, 0.6112], ["Ga", 0.6676, 0.3323, 0.6097], ["Ga", 0.8328, 0.6624, 0.6062], ["Ga", 0.8334, 0.1636, 0.6135], ["N", 0.1681, 0.6704, 0.5926], ["N", 0.3359, 0.0032, 0.5954], ["N", 0.1657, 0.1669, 0.5972], ["N", 0.3315, 0.5016, 0.5955], ["N", 0.5016, 0.8329, 0.5956], ["N", 0.4986, 0.3322, 0.5959], ["N", 0.6661, 0.664, 0.5938], ["N", 0.8328, 0.0004, 0.5949], ["N", 0.6695, 0.1665, 0.5964], ["N", 0.8319, 0.497, 0.5936], ["N", 0.9992, 0.8323, 0.5936], ["N", 0.9988, 0.3291, 0.5961], ["Ga", 0.1674, 0.6675, 0.5511], ["Ga", 0.3348, 0.0015, 0.5529], ["Ga", 0.1673, 0.1674, 0.5536], ["Ga", 0.3326, 0.4997, 0.5529], ["Ga", 0.5002, 0.8337, 0.5528], ["Ga", 0.4998, 0.3328, 0.5532], ["Ga", 0.666, 0.6661, 0.5518], ["Ga", 0.8333, 0.001, 0.5526], ["Ga", 0.6678, 0.1667, 0.5537], ["Ga", 0.8322, 0.499, 0.5517], ["Ga", 1.0, 0.8334, 0.5516], ["Ga", 0.9996, 0.3307, 0.5532], ["N", 0.0, 0.5, 0.5385], ["N", 0.1667, 0.8333, 0.5385], ["N", 0.0, 0.0, 0.5385], ["N", 0.1667, 0.3333, 0.5385], ["N", 0.3333, 0.6667, 0.5385], ["N", 0.3333, 0.1667, 0.5385], ["N", 0.5, 0.5, 0.5385], ["N", 0.6667, 0.8333, 0.5385], ["N", 0.5, 0.0, 0.5385], ["N", 0.6667, 0.3333, 0.5385], ["N", 0.8333, 0.6667, 0.5385], ["N", 0.8333, 0.1667, 0.5385], ["Ga", 0.0, 0.5, 0.496], ["Ga", 0.1667, 0.8333, 0.496], ["Ga", 0.0, 0.0, 0.496], ["Ga", 0.1667, 0.3333, 0.496], ["Ga", 0.3333, 0.6667, 0.496], ["Ga", 0.3333, 0.1667, 0.496], ["Ga", 0.5, 0.5, 0.496], ["Ga", 0.6667, 0.8333, 0.496], ["Ga", 0.5, 0.0, 0.496], ["Ga", 0.6667, 0.3333, 0.496], ["Ga", 0.8333, 0.6667, 0.496], ["Ga", 0.8333, 0.1667, 0.496], ["N", 0.1667, 0.6667, 0.4822], ["N", 0.3333, 1.0, 0.4822], ["N", 0.1667, 0.1667, 0.4822], ["N", 0.3333, 0.5, 0.4822], ["N", 0.5, 0.8333, 0.4822], ["N", 0.5, 0.3333, 0.4822], ["N", 0.6667, 0.6667, 0.4822], ["N", 0.8333, 1.0, 0.4822], ["N", 0.6667, 0.1667, 0.4822], ["N", 0.8333, 0.5, 0.4822], ["N", 0.0, 0.8333, 0.4822], ["N", 1.0, 0.3333, 0.4822], ["Ga", 0.1667, 0.6667, 0.4397], ["Ga", 0.3333, 1.0, 0.4397], ["Ga", 0.1667, 0.1667, 0.4397], ["Ga", 0.3333, 0.5, 0.4397], ["Ga", 0.5, 0.8333, 0.4397], ["Ga", 0.5, 0.3333, 0.4397], ["Ga", 0.6667, 0.6667, 0.4397], ["Ga", 0.8333, 1.0, 0.4397], ["Ga", 0.6667, 0.1667, 0.4397], ["Ga", 0.8333, 0.5, 0.4397], ["Ga", 0.0, 0.8333, 0.4397], ["Ga", 1.0, 0.3333, 0.4397], ["N", 0.0, 0.5, 0.4258], ["N", 0.1667, 0.8333, 0.4258], ["N", 0.0, 0.0, 0.4258], ["N", 0.1667, 0.3333, 0.4258], ["N", 0.3333, 0.6667, 0.4258], ["N", 0.3333, 0.1667, 0.4258], ["N", 0.5, 0.5, 0.4258], ["N", 0.6667, 0.8333, 0.4258], ["N", 0.5, 0.0, 0.4258], ["N", 0.6667, 0.3333, 0.4258], ["N", 0.8333, 0.6667, 0.4258], ["N", 0.8333, 0.1667, 0.4258], ["Ga", 0.0, 0.5, 0.3833], ["Ga", 0.1667, 0.8333, 0.3833], ["Ga", 0.0, 0.0, 0.3833], ["Ga", 0.1667, 0.3333, 0.3833], ["Ga", 0.3333, 0.6667, 0.3833], ["Ga", 0.3333, 0.1667, 0.3833], ["Ga", 0.5, 0.5, 0.3833], ["Ga", 0.6667, 0.8333, 0.3833], ["Ga", 0.5, 0.0, 0.3833], ["Ga", 0.6667, 0.3333, 0.3833], ["Ga", 0.8333, 0.6667, 0.3833], ["Ga", 0.8333, 0.1667, 0.3833], ["N", 0.1667, 0.6667, 0.3695], ["N", 0.3333, 1.0, 0.3695], ["N", 0.1667, 0.1667, 0.3695], ["N", 0.3333, 0.5, 0.3695], ["N", 0.5, 0.8333, 0.3695], ["N", 0.5, 0.3333, 0.3695], ["N", 0.6667, 0.6667, 0.3695], ["N", 0.8333, 1.0, 0.3695], ["N", 0.6667, 0.1667, 0.3695], ["N", 0.8333, 0.5, 0.3695], ["N", 0.0, 0.8333, 0.3695], ["N", 1.0, 0.3333, 0.3695], ["H", 0.3333, 1.0, 0.3473], ["H", 0.1667, 0.1667, 0.3473], ["H", 0.3333, 0.5, 0.3473], ["H", 0.5, 0.8333, 0.3473], ["H", 0.6667, 0.6667, 0.3473], ["H", 0.6667, 0.1667, 0.3473], ["H", 0.8333, 0.5, 0.3473], ["H", 0.0, 0.8333, 0.3473], ["H", 1.0, 0.3333, 0.3473], ["Ga", 0.9985, 0.4962, 0.0024], ["Ga", 0.1659, 0.8307, 0.0009], ["Ga", 0.003, 0.0002, 0.9991], ["Ga", 0.1684, 0.337, 0.0018], ["Ga", 0.3356, 0.6678, 0.9988], ["Ga", 0.3378, 0.1744, 0.9985], ["Ga", 0.5015, 0.5022, 0.003], ["Ga", 0.6634, 0.8374, 0.9979], ["Ga", 0.4908, 0.0003, 0.9983], ["Ga", 0.6658, 0.332, 0.0004], ["Ga", 0.8348, 0.6646, 0.0013], ["Ga", 0.835, 0.1655, 0.9996], ["N", 0.169, 0.6656, 0.0136], ["N", 0.3269, 0.0025, 0.0139], ["N", 0.168, 0.1687, 0.0132], ["N", 0.3345, 0.5037, 0.0151], ["N", 0.4978, 0.8354, 0.013], ["N", 0.5017, 0.3354, 0.0148], ["N", 0.6702, 0.6719, 0.0129], ["N", 0.8342, 0.9981, 0.0131], ["N", 0.6641, 0.1627, 0.0129], ["N", 0.832, 0.4984, 0.015], ["N", 0.0002, 0.8327, 0.0141], ["N", 0.0005, 0.3326, 0.015], ["Ga", 0.1679, 0.6669, 0.0564], ["Ga", 0.3328, 0.0007, 0.0561], ["Ga", 0.1672, 0.1665, 0.0559], ["Ga", 0.3332, 0.5009, 0.057], ["Ga", 0.4999, 0.8338, 0.0556], ["Ga", 0.4999, 0.3327, 0.0567], ["Ga", 0.6678, 0.6685, 0.0561], ["Ga", 0.8335, 0.9995, 0.0557], ["Ga", 0.6662, 0.1656, 0.0556], ["Ga", 0.8326, 0.4996, 0.0569], ["Ga", 0.0004, 0.8338, 0.0564], ["Ga", 0.9999, 0.3327, 0.0569], ["N", 0.0, 0.5, 0.0702], ["N", 0.1667, 0.8333, 0.0702], ["N", 0.0, 0.0, 0.0702], ["N", 0.1667, 0.3333, 0.0702], ["N", 0.3333, 0.6667, 0.0702], ["N", 0.3333, 0.1667, 0.0702], ["N", 0.5, 0.5, 0.0702], ["N", 0.6667, 0.8333, 0.0702], ["N", 0.5, 0.0, 0.0702], ["N", 0.6667, 0.3333, 0.0702], ["N", 0.8333, 0.6667, 0.0702], ["N", 0.8333, 0.1667, 0.0702], ["Ga", 0.0, 0.5, 0.1127], ["Ga", 0.1667, 0.8333, 0.1127], ["Ga", 0.0, 0.0, 0.1127], ["Ga", 0.1667, 0.3333, 0.1127], ["Ga", 0.3333, 0.6667, 0.1127], ["Ga", 0.3333, 0.1667, 0.1127], ["Ga", 0.5, 0.5, 0.1127], ["Ga", 0.6667, 0.8333, 0.1127], ["Ga", 0.5, 0.0, 0.1127], ["Ga", 0.6667, 0.3333, 0.1127], ["Ga", 0.8333, 0.6667, 0.1127], ["Ga", 0.8333, 0.1667, 0.1127], ["N", 0.1667, 0.6667, 0.1266], ["N", 0.3333, 1.0, 0.1266], ["N", 0.1667, 0.1667, 0.1266], ["N", 0.3333, 0.5, 0.1266], ["N", 0.5, 0.8333, 0.1266], ["N", 0.5, 0.3333, 0.1266], ["N", 0.6667, 0.6667, 0.1266], ["N", 0.8333, 1.0, 0.1266], ["N", 0.6667, 0.1667, 0.1266], ["N", 0.8333, 0.5, 0.1266], ["N", 0.0, 0.8333, 0.1266], ["N", 1.0, 0.3333, 0.1266], ["Ga", 0.1667, 0.6667, 0.169], ["Ga", 0.3333, 1.0, 0.169], ["Ga", 0.1667, 0.1667, 0.169], ["Ga", 0.3333, 0.5, 0.169], ["Ga", 0.5, 0.8333, 0.169], ["Ga", 0.5, 0.3333, 0.169], ["Ga", 0.6667, 0.6667, 0.169], ["Ga", 0.8333, 1.0, 0.169], ["Ga", 0.6667, 0.1667, 0.169], ["Ga", 0.8333, 0.5, 0.169], ["Ga", 0.0, 0.8333, 0.169], ["Ga", 1.0, 0.3333, 0.169], ["N", 0.0, 0.5, 0.1829], ["N", 0.1667, 0.8333, 0.1829], ["N", 0.0, 0.0, 0.1829], ["N", 0.1667, 0.3333, 0.1829], ["N", 0.3333, 0.6667, 0.1829], ["N", 0.3333, 0.1667, 0.1829], ["N", 0.5, 0.5, 0.1829], ["N", 0.6667, 0.8333, 0.1829], ["N", 0.5, 0.0, 0.1829], ["N", 0.6667, 0.3333, 0.1829], ["N", 0.8333, 0.6667, 0.1829], ["N", 0.8333, 0.1667, 0.1829], ["Ga", 0.0, 0.5, 0.2254], ["Ga", 0.1667, 0.8333, 0.2254], ["Ga", 0.0, 0.0, 0.2254], ["Ga", 0.1667, 0.3333, 0.2254], ["Ga", 0.3333, 0.6667, 0.2254], ["Ga", 0.3333, 0.1667, 0.2254], ["Ga", 0.5, 0.5, 0.2254], ["Ga", 0.6667, 0.8333, 0.2254], ["Ga", 0.5, 0.0, 0.2254], ["Ga", 0.6667, 0.3333, 0.2254], ["Ga", 0.8333, 0.6667, 0.2254], ["Ga", 0.8333, 0.1667, 0.2254], ["N", 0.1667, 0.6667, 0.2393], ["N", 0.3333, 1.0, 0.2393], ["N", 0.1667, 0.1667, 0.2393], ["N", 0.3333, 0.5, 0.2393], ["N", 0.5, 0.8333, 0.2393], ["N", 0.5, 0.3333, 0.2393], ["N", 0.6667, 0.6667, 0.2393], ["N", 0.8333, 1.0, 0.2393], ["N", 0.6667, 0.1667, 0.2393], ["N", 0.8333, 0.5, 0.2393], ["N", 0.0, 0.8333, 0.2393], ["N", 1.0, 0.3333, 0.2393], ["H", 0.3333, 1.0, 0.2614], ["H", 0.1667, 0.1667, 0.2614], ["H", 0.3333, 0.5, 0.2614], ["H", 0.5, 0.8333, 0.2614], ["H", 0.6667, 0.6667, 0.2614], ["H", 0.6667, 0.1667, 0.2614], ["H", 0.8333, 0.5, 0.2614], ["H", 0.0, 0.8333, 0.2614], ["H", 1.0, 0.3333, 0.2614], ["O", 0.7703, 0.8473, 0.7515], ["Tb", 0.536, 0.3745, 0.932], ["O", 0.8415, 0.1399, 0.653], ["Tb", 0.1536, 0.0021, 0.6772], ["O", 0.5276, 0.2012, 0.7622], ["Tb", 0.5029, 0.3513, 0.6735], ["O", 0.1428, 0.2095, 0.8498], ["O", 0.075, 0.1118, 0.7057], ["O", 0.873, 0.19, 0.9611], ["O", 0.3577, 0.4605, 0.9156], ["O", 0.6134, 0.0333, 0.7182], ["O", 0.129, 0.886, 0.7159], ["Tb", 0.8555, 0.4983, 0.6768], ["O", 0.6423, 0.0903, 0.9112], ["O", 0.5076, 0.9889, 0.6498], ["O", 0.0144, 0.0082, 0.7961], ["Tb", 0.4992, 0.8853, 0.929], ["Tb", 0.643, 0.964, 0.6757], ["O", 0.0923, 0.7049, 0.8236], ["O", 0.8339, 0.7951, 0.6948], ["O", 0.8615, 0.6641, 0.9598], ["Tb", 0.127, 0.7119, 0.7383], ["O", 0.177, 0.9481, 0.8527], ["O", 0.7286, 0.6839, 0.8131], ["O", 0.5323, 0.747, 0.7031], ["Tb", 0.1196, 0.2393, 0.8053], ["O", 0.1965, 0.367, 0.9614], ["O", 0.0607, 0.2919, 0.7602], ["Si", 0.3431, 0.4987, 0.9487], ["O", 0.4832, 0.5028, 0.9629], ["O", 0.2412, 0.0524, 0.7645], ["O", 0.3317, 0.1631, 0.6522], ["O", 0.0217, 0.5406, 0.6436], ["Tb", 0.4957, 0.524, 0.8037], ["Tb", 0.0082, 0.9531, 0.7417], ["Si", 0.1534, 0.6798, 0.6586], ["O", 0.3582, 0.1954, 0.9585], ["O", 0.7066, 0.6406, 0.9048], ["O", 0.8103, 0.9341, 0.8484], ["Tb", 0.2392, 0.0034, 0.9349], ["O", 0.8707, 0.9973, 0.9057], ["Si", 0.8296, 0.806, 0.6602], ["Tb", 0.1354, 0.7414, 0.8712], ["O", 0.9845, 0.5048, 0.9624], ["O", 0.2559, 0.6214, 0.8637], ["O", 0.1619, 0.8242, 0.6473], ["O", 0.4931, 0.5066, 0.6486], ["Tb", 0.6515, 0.3761, 0.8579], ["O", 0.3139, 0.7661, 0.7641], ["Tb", 0.3164, 0.3331, 0.877], ["Tb", 0.6659, 0.7094, 0.8603], ["Tb", 0.0221, 0.2698, 0.6866], ["O", 0.9725, 0.9464, 0.648], ["O", 0.8713, 0.3379, 0.6997], ["Tb", 0.8204, 0.8306, 0.9351], ["O", 0.4354, 0.4455, 0.7086], ["O", 0.1324, 0.7905, 0.9595], ["O", 0.665, 0.3376, 0.9609], ["Si", 0.9639, 0.3461, 0.7761], ["O", 0.8079, 0.2869, 0.7637], ["O", 0.5131, 0.4709, 0.8512], ["O", 0.5314, 0.8, 0.883], ["O", 0.8492, 0.596, 0.8607], ["Tb", 0.2442, 0.6456, 0.805], ["O", 0.9366, 0.2674, 0.9006], ["O", 0.2698, 0.468, 0.7992], ["O", 0.3958, 0.1106, 0.811], ["O", 0.1013, 0.6504, 0.6917], ["O", 0.1784, 0.3597, 0.6519], ["Tb", 0.0233, 0.0001, 0.8711], ["O", 0.0025, 0.7618, 0.7699], ["Tb", 0.8802, 0.5994, 0.8047], ["O", 0.9829, 0.6109, 0.9142], ["O", 0.96, 0.7987, 0.8965], ["Tb", 0.7831, 0.8989, 0.7986], ["Si", 0.995, 0.6453, 0.9491], ["O", 0.6984, 0.8217, 0.6479], ["Tb", 0.1593, 0.9216, 0.8042], ["O", 0.7027, 0.3971, 0.8119], ["Si", 0.4147, 0.7446, 0.857], ["Tb", 0.541, 0.8538, 0.748], ["Tb", 0.7728, 0.0925, 0.8763], ["Tb", 0.3581, 0.5537, 0.6777], ["O", 0.6397, 0.1667, 0.8501], ["O", 0.4991, 0.6142, 0.7602], ["O", 0.0166, 0.9945, 0.9588], ["Tb", 0.2928, 0.4245, 0.7452], ["O", 0.9344, 0.2724, 0.8086], ["O", 0.3661, 0.3091, 0.7817], ["O", 0.6779, 0.3569, 0.6493], ["O", 0.4566, 0.2484, 0.8881], ["O", 0.4284, 0.9719, 0.9609], ["Tb", 0.6857, 0.2516, 0.7261], ["Si", 0.8425, 0.6151, 0.8964], ["Tb", 0.0307, 0.1841, 0.9318], ["O", 0.8298, 0.6689, 0.6469], ["O", 0.6552, 0.8461, 0.9578], ["Tb", 0.654, 0.1753, 0.8005], ["O", 0.3479, 0.6451, 0.9574], ["O", 0.3119, 0.9033, 0.9014], ["Tb", 0.645, 0.6452, 0.7225], ["O", 0.4849, 0.6958, 0.8312], ["O", 0.6398, 0.9749, 0.788], ["O", 0.6847, 0.4512, 0.708], ["O", 0.0369, 0.5183, 0.7773], ["O", 0.1733, 0.1309, 0.906], ["Si", 0.3866, 0.1727, 0.7783], ["O", 0.3822, 0.8595, 0.8421], ["Tb", 0.8053, 0.3002, 0.9313], ["O", 0.2959, 0.6795, 0.6486], ["O", 0.1943, 0.4617, 0.7097], ["O", 0.7376, 0.4363, 0.904], ["Tb", 0.4104, 0.0504, 0.8633]]}, "structure_after_r2scan": {"lattice_angstrom": [[9.567, 5.524, 0.0], [-9.567, 5.524, 0.0], [0.0, 0.0, 46.091]], "sites_fractional": [["Ga", 0.0015, 0.5001, 0.6044], ["Ga", 0.1672, 0.8361, 0.606], ["Ga", 0.9964, 0.9968, 0.6075], ["Ga", 0.1675, 0.3367, 0.6123], ["Ga", 0.331, 0.6698, 0.6071], ["Ga", 0.3334, 0.1659, 0.611], ["Ga", 0.4998, 0.5014, 0.6085], ["Ga", 0.669, 0.8305, 0.607], ["Ga", 0.5013, 0.0011, 0.6109], ["Ga", 0.6683, 0.3329, 0.6098], ["Ga", 0.8332, 0.6629, 0.6059], ["Ga", 0.8341, 0.1639, 0.613], ["N", 0.1683, 0.6704, 0.5924], ["N", 0.3359, 0.0027, 0.5952], ["N", 0.1658, 0.1671, 0.5969], ["N", 0.3319, 0.5018, 0.5954], ["N", 0.502, 0.8331, 0.5954], ["N", 0.499, 0.3322, 0.5958], ["N", 0.6663, 0.664, 0.5936], ["N", 0.8329, 0.0003, 0.5946], ["N", 0.6699, 0.167, 0.5963], ["N", 0.8322, 0.4975, 0.5935], ["N", 0.9996, 0.8327, 0.5933], ["N", 0.9993, 0.3297, 0.5958], ["Ga", 0.1674, 0.6675, 0.551], ["Ga", 0.3349, 0.0015, 0.5528], ["Ga", 0.1673, 0.1675, 0.5536], ["Ga", 0.3326, 0.4997, 0.5529], ["Ga", 0.5004, 0.8339, 0.5527], ["Ga", 0.4999, 0.3328, 0.5532], ["Ga", 0.666, 0.6661, 0.5518], ["Ga", 0.8334, 0.0011, 0.5525], ["Ga", 0.6679, 0.1668, 0.5537], ["Ga", 0.8322, 0.499, 0.5517], ["Ga", 0.0, 0.8335, 0.5516], ["Ga", 0.9996, 0.3308, 0.5532], ["N", 0.0, 0.5, 0.5385], ["N", 0.1667, 0.8333, 0.5385], ["N", 0.0, 0.0, 0.5385], ["N", 0.1667, 0.3333, 0.5385], ["N", 0.3333, 0.6667, 0.5385], ["N", 0.3333, 0.1667, 0.5385], ["N", 0.5, 0.5, 0.5385], ["N", 0.6667, 0.8333, 0.5385], ["N", 0.5, 0.0, 0.5385], ["N", 0.6667, 0.3333, 0.5385], ["N", 0.8333, 0.6667, 0.5385], ["N", 0.8333, 0.1667, 0.5385], ["Ga", 0.0, 0.5, 0.496], ["Ga", 0.1667, 0.8333, 0.496], ["Ga", 0.0, 0.0, 0.496], ["Ga", 0.1667, 0.3333, 0.496], ["Ga", 0.3333, 0.6667, 0.496], ["Ga", 0.3333, 0.1667, 0.496], ["Ga", 0.5, 0.5, 0.496], ["Ga", 0.6667, 0.8333, 0.496], ["Ga", 0.5, 0.0, 0.496], ["Ga", 0.6667, 0.3333, 0.496], ["Ga", 0.8333, 0.6667, 0.496], ["Ga", 0.8333, 0.1667, 0.496], ["N", 0.1667, 0.6667, 0.4822], ["N", 0.3333, 1.0, 0.4822], ["N", 0.1667, 0.1667, 0.4822], ["N", 0.3333, 0.5, 0.4822], ["N", 0.5, 0.8333, 0.4822], ["N", 0.5, 0.3333, 0.4822], ["N", 0.6667, 0.6667, 0.4822], ["N", 0.8333, 1.0, 0.4822], ["N", 0.6667, 0.1667, 0.4822], ["N", 0.8333, 0.5, 0.4822], ["N", 0.0, 0.8333, 0.4822], ["N", 1.0, 0.3333, 0.4822], ["Ga", 0.1667, 0.6667, 0.4397], ["Ga", 0.3333, 1.0, 0.4397], ["Ga", 0.1667, 0.1667, 0.4397], ["Ga", 0.3333, 0.5, 0.4397], ["Ga", 0.5, 0.8333, 0.4397], ["Ga", 0.5, 0.3333, 0.4397], ["Ga", 0.6667, 0.6667, 0.4397], ["Ga", 0.8333, 1.0, 0.4397], ["Ga", 0.6667, 0.1667, 0.4397], ["Ga", 0.8333, 0.5, 0.4397], ["Ga", 0.0, 0.8333, 0.4397], ["Ga", 1.0, 0.3333, 0.4397], ["N", 0.0, 0.5, 0.4258], ["N", 0.1667, 0.8333, 0.4258], ["N", 0.0, 0.0, 0.4258], ["N", 0.1667, 0.3333, 0.4258], ["N", 0.3333, 0.6667, 0.4258], ["N", 0.3333, 0.1667, 0.4258], ["N", 0.5, 0.5, 0.4258], ["N", 0.6667, 0.8333, 0.4258], ["N", 0.5, 0.0, 0.4258], ["N", 0.6667, 0.3333, 0.4258], ["N", 0.8333, 0.6667, 0.4258], ["N", 0.8333, 0.1667, 0.4258], ["Ga", 0.0, 0.5, 0.3833], ["Ga", 0.1667, 0.8333, 0.3833], ["Ga", 0.0, 0.0, 0.3833], ["Ga", 0.1667, 0.3333, 0.3833], ["Ga", 0.3333, 0.6667, 0.3833], ["Ga", 0.3333, 0.1667, 0.3833], ["Ga", 0.5, 0.5, 0.3833], ["Ga", 0.6667, 0.8333, 0.3833], ["Ga", 0.5, 0.0, 0.3833], ["Ga", 0.6667, 0.3333, 0.3833], ["Ga", 0.8333, 0.6667, 0.3833], ["Ga", 0.8333, 0.1667, 0.3833], ["N", 0.1667, 0.6667, 0.3695], ["N", 0.3333, 1.0, 0.3695], ["N", 0.1667, 0.1667, 0.3695], ["N", 0.3333, 0.5, 0.3695], ["N", 0.5, 0.8333, 0.3695], ["N", 0.5, 0.3333, 0.3695], ["N", 0.6667, 0.6667, 0.3695], ["N", 0.8333, 1.0, 0.3695], ["N", 0.6667, 0.1667, 0.3695], ["N", 0.8333, 0.5, 0.3695], ["N", 0.0, 0.8333, 0.3695], ["N", 1.0, 0.3333, 0.3695], ["H", 0.3333, 1.0, 0.3473], ["H", 0.1667, 0.1667, 0.3473], ["H", 0.3333, 0.5, 0.3473], ["H", 0.5, 0.8333, 0.3473], ["H", 0.6667, 0.6667, 0.3473], ["H", 0.6667, 0.1667, 0.3473], ["H", 0.8333, 0.5, 0.3473], ["H", 0.0, 0.8333, 0.3473], ["H", 1.0, 0.3333, 0.3473], ["Ga", 0.9985, 0.4959, 0.0024], ["Ga", 0.1657, 0.8302, 0.0008], ["Ga", 0.0028, 0.9997, 0.999], ["Ga", 0.1681, 0.3368, 0.002], ["Ga", 0.335, 0.6673, 0.999], ["Ga", 0.3375, 0.1746, 0.9983], ["Ga", 0.5013, 0.5021, 0.003], ["Ga", 0.6629, 0.8375, 0.998], ["Ga", 0.4904, 1.0, 0.9981], ["Ga", 0.6656, 0.3319, 0.0002], ["Ga", 0.835, 0.664, 0.0013], ["Ga", 0.8351, 0.1652, 0.9997], ["N", 0.1688, 0.6655, 0.0137], ["N", 0.3266, 0.0022, 0.0137], ["N", 0.1677, 0.1685, 0.0133], ["N", 0.3347, 0.5037, 0.0153], ["N", 0.4972, 0.8351, 0.013], ["N", 0.5016, 0.3354, 0.0147], ["N", 0.6704, 0.6717, 0.0129], ["N", 0.8342, 0.9978, 0.0132], ["N", 0.664, 0.1625, 0.0128], ["N", 0.8321, 0.4981, 0.0151], ["N", 0.0002, 0.8322, 0.0141], ["N", 0.0004, 0.3326, 0.015], ["Ga", 0.1678, 0.6669, 0.0563], ["Ga", 0.3327, 0.0008, 0.056], ["Ga", 0.1671, 0.1664, 0.0559], ["Ga", 0.3332, 0.501, 0.057], ["Ga", 0.4998, 0.8339, 0.0556], ["Ga", 0.4999, 0.3327, 0.0566], ["Ga", 0.6678, 0.6685, 0.056], ["Ga", 0.8335, 0.9995, 0.0556], ["Ga", 0.666, 0.1655, 0.0555], ["Ga", 0.8325, 0.4995, 0.0569], ["Ga", 0.0003, 0.8338, 0.0564], ["Ga", 0.9998, 0.3328, 0.0569], ["N", 0.0, 0.5, 0.0702], ["N", 0.1667, 0.8333, 0.0702], ["N", 0.0, 0.0, 0.0702], ["N", 0.1667, 0.3333, 0.0702], ["N", 0.3333, 0.6667, 0.0702], ["N", 0.3333, 0.1667, 0.0702], ["N", 0.5, 0.5, 0.0702], ["N", 0.6667, 0.8333, 0.0702], ["N", 0.5, 0.0, 0.0702], ["N", 0.6667, 0.3333, 0.0702], ["N", 0.8333, 0.6667, 0.0702], ["N", 0.8333, 0.1667, 0.0702], ["Ga", 0.0, 0.5, 0.1127], ["Ga", 0.1667, 0.8333, 0.1127], ["Ga", 0.0, 0.0, 0.1127], ["Ga", 0.1667, 0.3333, 0.1127], ["Ga", 0.3333, 0.6667, 0.1127], ["Ga", 0.3333, 0.1667, 0.1127], ["Ga", 0.5, 0.5, 0.1127], ["Ga", 0.6667, 0.8333, 0.1127], ["Ga", 0.5, 0.0, 0.1127], ["Ga", 0.6667, 0.3333, 0.1127], ["Ga", 0.8333, 0.6667, 0.1127], ["Ga", 0.8333, 0.1667, 0.1127], ["N", 0.1667, 0.6667, 0.1266], ["N", 0.3333, 1.0, 0.1266], ["N", 0.1667, 0.1667, 0.1266], ["N", 0.3333, 0.5, 0.1266], ["N", 0.5, 0.8333, 0.1266], ["N", 0.5, 0.3333, 0.1266], ["N", 0.6667, 0.6667, 0.1266], ["N", 0.8333, 1.0, 0.1266], ["N", 0.6667, 0.1667, 0.1266], ["N", 0.8333, 0.5, 0.1266], ["N", 0.0, 0.8333, 0.1266], ["N", 1.0, 0.3333, 0.1266], ["Ga", 0.1667, 0.6667, 0.169], ["Ga", 0.3333, 1.0, 0.169], ["Ga", 0.1667, 0.1667, 0.169], ["Ga", 0.3333, 0.5, 0.169], ["Ga", 0.5, 0.8333, 0.169], ["Ga", 0.5, 0.3333, 0.169], ["Ga", 0.6667, 0.6667, 0.169], ["Ga", 0.8333, 1.0, 0.169], ["Ga", 0.6667, 0.1667, 0.169], ["Ga", 0.8333, 0.5, 0.169], ["Ga", 0.0, 0.8333, 0.169], ["Ga", 1.0, 0.3333, 0.169], ["N", 0.0, 0.5, 0.1829], ["N", 0.1667, 0.8333, 0.1829], ["N", 0.0, 0.0, 0.1829], ["N", 0.1667, 0.3333, 0.1829], ["N", 0.3333, 0.6667, 0.1829], ["N", 0.3333, 0.1667, 0.1829], ["N", 0.5, 0.5, 0.1829], ["N", 0.6667, 0.8333, 0.1829], ["N", 0.5, 0.0, 0.1829], ["N", 0.6667, 0.3333, 0.1829], ["N", 0.8333, 0.6667, 0.1829], ["N", 0.8333, 0.1667, 0.1829], ["Ga", 0.0, 0.5, 0.2254], ["Ga", 0.1667, 0.8333, 0.2254], ["Ga", 0.0, 0.0, 0.2254], ["Ga", 0.1667, 0.3333, 0.2254], ["Ga", 0.3333, 0.6667, 0.2254], ["Ga", 0.3333, 0.1667, 0.2254], ["Ga", 0.5, 0.5, 0.2254], ["Ga", 0.6667, 0.8333, 0.2254], ["Ga", 0.5, 0.0, 0.2254], ["Ga", 0.6667, 0.3333, 0.2254], ["Ga", 0.8333, 0.6667, 0.2254], ["Ga", 0.8333, 0.1667, 0.2254], ["N", 0.1667, 0.6667, 0.2393], ["N", 0.3333, 1.0, 0.2393], ["N", 0.1667, 0.1667, 0.2393], ["N", 0.3333, 0.5, 0.2393], ["N", 0.5, 0.8333, 0.2393], ["N", 0.5, 0.3333, 0.2393], ["N", 0.6667, 0.6667, 0.2393], ["N", 0.8333, 1.0, 0.2393], ["N", 0.6667, 0.1667, 0.2393], ["N", 0.8333, 0.5, 0.2393], ["N", 0.0, 0.8333, 0.2393], ["N", 1.0, 0.3333, 0.2393], ["H", 0.3333, 1.0, 0.2614], ["H", 0.1667, 0.1667, 0.2614], ["H", 0.3333, 0.5, 0.2614], ["H", 0.5, 0.8333, 0.2614], ["H", 0.6667, 0.6667, 0.2614], ["H", 0.6667, 0.1667, 0.2614], ["H", 0.8333, 0.5, 0.2614], ["H", 0.0, 0.8333, 0.2614], ["H", 1.0, 0.3333, 0.2614], ["O", 0.7689, 0.8465, 0.751], ["Tb", 0.5379, 0.3782, 0.9315], ["O", 0.8429, 0.1412, 0.6524], ["Tb", 0.1522, 0.0003, 0.6772], ["O", 0.526, 0.1968, 0.7623], ["Tb", 0.5014, 0.3498, 0.6734], ["O", 0.1421, 0.2066, 0.8497], ["O", 0.0767, 0.1127, 0.7056], ["O", 0.8721, 0.1864, 0.9612], ["O", 0.3534, 0.4608, 0.9159], ["O", 0.6141, 0.0339, 0.7179], ["O", 0.1277, 0.883, 0.7158], ["Tb", 0.8569, 0.5035, 0.6772], ["O", 0.6408, 0.088, 0.9114], ["O", 0.5074, 0.9906, 0.6495], ["O", 0.0149, 0.005, 0.7954], ["Tb", 0.4965, 0.8807, 0.9287], ["Tb", 0.6455, 0.9665, 0.6754], ["O", 0.0922, 0.6976, 0.8238], ["O", 0.8361, 0.7968, 0.6942], ["O", 0.8611, 0.6613, 0.9599], ["Tb", 0.1279, 0.709, 0.7383], ["O", 0.1743, 0.9401, 0.8528], ["O", 0.7314, 0.6833, 0.8133], ["O", 0.5344, 0.7476, 0.7025], ["Tb", 0.1191, 0.2375, 0.805], ["O", 0.1954, 0.3659, 0.9618], ["O", 0.0576, 0.2884, 0.7594], ["Si", 0.3409, 0.498, 0.949], ["O", 0.4821, 0.5034, 0.9629], ["O", 0.2415, 0.0458, 0.7641], ["O", 0.331, 0.1624, 0.6516], ["O", 0.0216, 0.5403, 0.6433], ["Tb", 0.4991, 0.5175, 0.8036], ["Tb", 0.0089, 0.9532, 0.742], ["Si", 0.1539, 0.6797, 0.658], ["O", 0.3577, 0.1966, 0.9585], ["O", 0.7013, 0.6322, 0.9057], ["O", 0.8128, 0.9338, 0.8481], ["Tb", 0.2413, 0.0032, 0.9348], ["O", 0.8695, 0.995, 0.9059], ["Si", 0.8298, 0.8069, 0.6597], ["Tb", 0.1346, 0.733, 0.8714], ["O", 0.9851, 0.5033, 0.9624], ["O", 0.2625, 0.621, 0.8643], ["O", 0.1601, 0.8231, 0.6468], ["O", 0.4937, 0.5058, 0.6482], ["Tb", 0.6499, 0.3737, 0.8581], ["O", 0.3159, 0.7674, 0.764], ["Tb", 0.3148, 0.3334, 0.8771], ["Tb", 0.6692, 0.7082, 0.8604], ["Tb", 0.023, 0.2707, 0.6867], ["O", 0.9722, 0.9474, 0.6475], ["O", 0.8717, 0.3398, 0.6995], ["Tb", 0.818, 0.8281, 0.9354], ["O", 0.4351, 0.4459, 0.7083], ["O", 0.1321, 0.7894, 0.9595], ["O", 0.6636, 0.3368, 0.9609], ["Si", 0.9648, 0.3464, 0.7756], ["O", 0.8086, 0.2924, 0.7637], ["O", 0.5122, 0.4693, 0.8516], ["O", 0.5379, 0.8061, 0.8821], ["O", 0.8482, 0.5938, 0.8608], ["Tb", 0.2498, 0.6462, 0.8047], ["O", 0.9362, 0.2652, 0.9], ["O", 0.2725, 0.4651, 0.799], ["O", 0.3933, 0.1074, 0.8112], ["O", 0.105, 0.651, 0.6912], ["O", 0.1782, 0.3611, 0.6516], ["Tb", 0.0231, 0.9977, 0.8709], ["O", 0.0004, 0.7572, 0.7696], ["Tb", 0.8793, 0.5961, 0.8048], ["O", 0.9839, 0.6115, 0.9142], ["O", 0.9518, 0.7939, 0.8966], ["Tb", 0.7823, 0.8966, 0.7985], ["Si", 0.995, 0.6435, 0.9492], ["O", 0.6978, 0.8213, 0.6475], ["Tb", 0.1577, 0.916, 0.8041], ["O", 0.691, 0.3969, 0.8111], ["Si", 0.4192, 0.7453, 0.8564], ["Tb", 0.5422, 0.854, 0.7478], ["Tb", 0.7704, 0.0881, 0.8758], ["Tb", 0.3594, 0.5561, 0.6776], ["O", 0.6394, 0.1657, 0.8498], ["O", 0.5, 0.614, 0.7602], ["O", 0.0166, 0.9926, 0.9588], ["Tb", 0.2935, 0.4241, 0.7453], ["O", 0.9353, 0.2742, 0.8082], ["O", 0.363, 0.3032, 0.781], ["O", 0.68, 0.3596, 0.6492], ["O", 0.4555, 0.2472, 0.8883], ["O", 0.428, 0.9723, 0.9607], ["Tb", 0.6849, 0.2528, 0.726], ["Si", 0.8412, 0.6129, 0.8967], ["Tb", 0.0319, 0.1836, 0.9315], ["O", 0.8296, 0.6699, 0.6463], ["O", 0.6524, 0.8454, 0.958], ["Tb", 0.6533, 0.1742, 0.8004], ["O", 0.3451, 0.6441, 0.9578], ["O", 0.3123, 0.8992, 0.9012], ["Tb", 0.6465, 0.6455, 0.7224], ["O", 0.4893, 0.6952, 0.8308], ["O", 0.6409, 0.9754, 0.7877], ["O", 0.6848, 0.4528, 0.7082], ["O", 0.0427, 0.5184, 0.7766], ["O", 0.1738, 0.1288, 0.9057], ["Si", 0.3846, 0.1674, 0.7783], ["O", 0.3822, 0.856, 0.841], ["Tb", 0.8019, 0.295, 0.9312], ["O", 0.2968, 0.6808, 0.6479], ["O", 0.1947, 0.4641, 0.7097], ["O", 0.74, 0.4344, 0.9041], ["Tb", 0.408, 0.0468, 0.8632]]}, "definitions": "The barrier for holes is the channel's valence edge less the insulator's, and that for electrons is the insulator's conduction edge less the channel's. By our own rule, the glass's valence edge passes over one filled level for every 20 anions, which in oxides usually puts it 0.2 to 0.7 eV under the highest, and with nitrogen can put it further. Its conduction edge passes over up to as many empty levels that are spread over fewer than ten atoms.", "run_times": ["r²SCAN and HSE06 on the channel's crystal in our DFT code (4 atoms): 11 s on 16 vCPUs (Intel Xeon).", "melt, quench and vibrations of the glass with PET-MAD, 6 runs (104 atoms): 1,886 to 2,023 s each on 4 vCPUs (AMD EPYC).", "r²SCAN relaxation of the glass in our DFT code, 6 runs (104 atoms): 145 to 637 s each on 16 vCPUs (AMD EPYC, Intel Xeon).", "levels of the glass in our DFT code, once with HSE06 and twice with dielectric-dependent PBE0, 6 runs (104 atoms): 287 to 531 s each on 16 vCPUs (Intel Xeon).", "melt and quench of the insulator on the channel with PET-MAD, 10 runs (281 atoms): 754 to 1,422 s each on 16 vCPUs (AMD EPYC, Intel Xeon).", "r²SCAN relaxation of the stack in our DFT code, 10 runs (371 atoms): 387 to 1,198 s each on 16 vCPUs (Intel Xeon)."]}